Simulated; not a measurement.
{"step": "cyclo[CH2CH2CH2CH2CH]* → cyclo[CH2CH2CH2CHCH]* + H*", "face": "θ-CuAl₂(001)", "about": "Part of a network of reactions for the thermal atomic layer deposition of CuAl2 on itself. The slab was cut from the crystal at rev-vdW-DF2's lattice (a = 6.044, c = 4.870 Å), and is 7.1 Å thick, with its lowest 55% of atoms held and Al outermost. In rev-vdW-DF2 it had the lowest surface energy of 29 endings of 9 low-index faces that aren't polar, each in its smallest cell, at chemical potentials midway between those of the film's equilibria with its two neighbouring solids. In rev-vdW-DF2's tests of this slab with Cl, CO and an adatom, a finer k-mesh than the energies' moved an energy of adsorption by up to 0.07 eV (5.8%), a wider cell (where the site was the same) by 0.02 eV (1.8%), and more held layers by 0.10 eV (8.0%), where the percentages are of those energies' mean size. The film is taken to be this form of the crystal, though it may grow in another, or be amorphous.", "method": "Plane-wave PAW DFT in our DFT code. rev-vdW-DF2 made the structures and vibrations, from starts that learned potentials proposed, and r²SCAN+rVV10, optB88-vdW and RPBE are single points on those structures. optB88-vdW is close kin to rev-vdW-DF2, so their agreement shows little, and RPBE has no dispersion, so it binds large fragments too weakly. A star marks what is adsorbed. Each fragment is alone in its cell on a clean face, where a film that grows is crowded and rough. Energies are electronic, with no zero-point energy unless they say so. The slab is Al64Cu24, with its lowest 48 atoms held, in a cell of 1.46 nm² by 25 Å, with a dipole correction. Its k-mesh is 3×3 for structures and 3×3 for energies, which are extrapolated from a Gaussian smearing of 0.2 eV. Each energy had a search for lower electronic states. rev-vdW-DF2's also tested for a magnet, and the other methods have spin only where it found one. Wavenumbers are with the slab held still, so by the reduced mass the stretch of a bond to one of its atoms is too low, by up to about half where that atom is much the lighter. Reactants and products are each at their lowest found, and apart, from runs that aren't among those timed here. Atoms count as bonded within 1.22 times the sum of their covalent radii plus 0.1 Å, and hollows of different stacking aren't told apart.", "search": "The learned potential PET-MAD began 18 scans and 40 guesses with the bonds half made, and refined the lowest, which it also tried at 24 other places. Another learned potential climbed from 32 copies of the lowest tops. DFT tried 4 of the lowest paths, and a lower one may exist. Moves between sites and conformers are taken to be faster than the step. One calculator jumped between all these structures, which is the likely cause of any warning on its trajectory's energy.", "known_errors": ["Against 15 barriers of small molecules on Ru, Rh, Ir and NiAl, derived from measurements (three are those of functionals that match molecular beams, one of them RPBE), the mean absolute error was 0.41 eV (46% of the mean size) in rev-vdW-DF2, 0.50 (55%) in r²SCAN+rVV10, 0.35 (39%) in optB88-vdW and 0.16 (18%) in RPBE. On average rev-vdW-DF2 put the 7 from the gas 0.56 eV (77%) too low, the 5 splittings on the surface 0.29 eV (31%) too low and the 3 recombinations 0.28 eV (22%) too high. In rev-vdW-DF2, 29 differences between them of over 0.2 eV (0.87 on average) were 58% off, and 86% had the right sign. So rev-vdW-DF2 missed our pass mark (0.2 eV and 25%, with differences under 50% off and 85% right in sign). RPBE met it. Trends between faces are barely tested. No measured case had a halogen, a precursor or a large ligand, or was on Mo or a silicide.", "A random 162 steps were searched again on PET-MAD alone, about three times as hard and from another seed. In rev-vdW-DF2 its top was over 0.1 eV lower (about 14% of a typical barrier) in 24, and that much higher in 11. Only 10 of the lower ones were converged saddles that lead to the products, and those were at most 0.5 eV lower.", "As a test of the program alone, VASP made r²SCAN+rVV10 single points on the same structures for 1099 steps of smaller fragments without spin. Its barriers differed from our DFT code's by a mean 0.004 eV (0.6% of their mean size), and by at most 0.03."], "outcome": "The top is a saddle that was converged on DFT's forces, with a negative curvature along its mode. DFT relaxations from its two sides gave the structures before and after it. Those could stop at 0.05 eV/Å, so either may be a shelf and no true minimum.", "top_above_the_reactants_eV": {"rev-vdW-DF2": 1.0, "r²SCAN+rVV10": 1.07, "optB88-vdW": 1.0, "RPBE": 1.1, "range": "0.10 eV, 10% of their mean size (0.07 eV without RPBE)"}, "reaction_energy_eV": {"rev-vdW-DF2": 0.13, "r²SCAN+rVV10": 0.02, "optB88-vdW": 0.08, "RPBE": 0.31, "range": "0.29 eV, 215% of their mean size (0.11 eV without RPBE)", "signs": "too near zero to tell"}, "rates": {"about": "By transition-state theory, at kT/h over the highest in free energy of the top and the two sides, with no tunnelling, diffusion or count of equivalent paths. Where two fragments meet, a constant is per site, and is to be multiplied by both coverages. The adsorbate's atoms vibrate harmonically on a rigid slab, with imaginary modes and those under 50 cm⁻¹ raised to that, which understates the entropy of what is loosely bound.", "°C": [200, 300, 400], "forward": {"rev-vdW-DF2_zero_point_change_to_the_top_eV": -0.16, "rev-vdW-DF2_prefactor_over_the_top_at_300_°C_per_s": "3.6e+12", "log10_rate_constant_per_s": {"rev-vdW-DF2": [3.5, 5.2, 6.3], "r²SCAN+rVV10": [2.8, 4.6, 5.8], "optB88-vdW": [3.5, 5.2, 6.3], "RPBE": [2.5, 4.3, 5.6], "range": [1.0, 0.9, 0.7], "range_without_RPBE": [0.7, 0.6, 0.5]}}, "backward": {"rev-vdW-DF2_zero_point_change_to_the_top_eV": -0.02, "rev-vdW-DF2_prefactor_over_the_top_at_300_°C_per_s": "2.2e+13", "log10_rate_constant_per_s": {"rev-vdW-DF2": [4.2, 5.9, 7.0], "r²SCAN+rVV10": [2.2, 4.2, 5.6], "optB88-vdW": [3.6, 5.4, 6.6], "RPBE": [5.0, 6.5, 7.6], "range": [2.8, 2.3, 2.0], "range_without_RPBE": [2.0, 1.7, 1.4]}}}, "in_rev-vdW-DF2": {"apart": {"cyclo[CH2CH2CH2CH2CH]*": "C to 1 Al", "cyclo[CH2CH2CH2CHCH]*": "C to 1 Al (×2)", "H*": "H to 1 Al"}, "along_the_path": {"before": {"eV_against_the_top_on_the_structures_mesh": -1.0, "parting_C3–H4_Å": 1.12, "bonded": "C to 1 Al"}, "top": {"eV_against_the_top_on_the_structures_mesh": 0.0, "parting_C3–H4_Å": 1.92, "bonded": "C to 1 Al; H to 1 Al"}, "after": {"eV_against_the_top_on_the_structures_mesh": -0.23, "parting_C3–H4_Å": 3.01, "bonded": "H to 1 Al"}}, "at_the_top": {"bonds_to_the_slab_Å": {"C1–Al(s)": [2.29], "H4–Al(s)": [1.66]}, "own_bonds_Å": {"C1–C3": 1.39, "C3–C6": 1.5, "C6–C9": 1.54, "C1–C12": 1.53, "C9–C12": 1.54}, "bader_charge_e": -0.86, "bader_charges_e": {"C1": -0.37, "C3": -0.03, "C6": 0.05, "C9": 0.04, "C12": 0.04}, "work_function_eV": {"clean": 4.06, "with_it": 3.65}, "largest_move_of_a_slab_atom_Å": 0.37, "wavenumbers_cm-1": "293i 46 56 97 128 167 243 316 400 546 572 720 781 817 843 884 904 916 934 1000 1002 1062 1091 1160 1189 1250 1258 1272 1312 1397 1413 1428 1438 1543 2879 2891 2915 2927 2963 2989 3008 3096", "structure_Å": "C1 0.00 0.00 2.51; H2 -0.83 0.67 2.26; C3 1.17 0.54 3.03; H4 2.62 0.37 1.78; H5 1.41 1.60 2.99; C6 1.80 -0.40 4.02; H7 1.52 -0.06 5.04; H8 2.90 -0.42 3.98; C9 1.14 -1.75 3.69; H10 1.71 -2.25 2.89; H11 1.09 -2.43 4.55; C12 -0.25 -1.36 3.16; H13 -0.98 -1.24 3.98; H14 -0.67 -2.12 2.47; Al(s) 0.31 -0.22 0.25; Al(s) 3.24 0.71 0.29"}}, "run_times": ["a search for a fragment's poses with the learned potential PET-MAD (102 atoms): 795 s on 16 vCPUs (AMD EPYC).", "a search for a step's saddles with the learned potential PET-MAD (102 atoms): 644 s on 16 vCPUs (AMD EPYC).", "rev-vdW-DF2 search for a saddle and its ends in our DFT code, with the learned potential PET-MAD choosing the steps, 2 runs (102 atoms): 649 to 1,827 s each on 16 vCPUs (AMD EPYC, Intel Xeon).", "rev-vdW-DF2 relaxation of a slab in our DFT code (88 atoms): 45 s on 16 vCPUs (AMD EPYC).", "rev-vdW-DF2 single point on a slab in our DFT code, with a search for lower electronic states, 3 runs (88 to 102 atoms): 29 to 258 s each on 16 vCPUs (AMD EPYC).", "r²SCAN+rVV10 single point on a slab in our DFT code, with a search for lower electronic states, 2 runs (88 to 102 atoms): 112 to 161 s each on 16 vCPUs (AMD EPYC).", "optB88-vdW single point on a slab in our DFT code, with a search for lower electronic states, 2 runs (88 to 102 atoms): 32 to 124 s each on 16 vCPUs (AMD EPYC).", "RPBE single point on a slab in our DFT code, with a search for lower electronic states, 2 runs (88 to 102 atoms): 34 to 61 s each on 16 vCPUs (AMD EPYC, Intel Xeon).", "searches for saddles and their ends with a learned potential, and not DFT (102 atoms): 7 s on one shared H100.", "rev-vdW-DF2 force constants of an adsorbate by finite differences in our DFT code, 3 runs (102 atoms): 667 to 1,031 s each on 16 vCPUs (AMD EPYC, Intel Xeon)."]}